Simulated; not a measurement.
{"formula": "Nb4WMo3", "space_group": "P4/mmm", "property": "electric field gradients and quadrupole couplings", "method": {"name": "r²SCAN", "program": "dft", "known_error": "In our tests on 74 crystals, 83 quadrupole couplings of various elements lay typically 10% from the measured ones, and within 25% four times in five, though small ones can be far off."}, "notes": ["Spin–orbit coupling is left out, which can move the gradients at and beside W. In our tests it moved some heavy elements' by next to nothing, and Bi's in Bi₂Se₃ by over half."], "caution": "Some of these results are doubtful; see the notes after them.", "values": {"sites": null}, "structure": {"cell": {"a": 3.22, "c": 12.898}, "sites": [["Nb", "2g", 0, 0, 0.1258], ["Nb", "2g", 0, 0, 0.3753], ["W", "1c", 0.5, 0.5, 0], ["Mo", "1d", 0.5, 0.5, 0.5], ["Mo", "2h", 0.5, 0.5, 0.2502]], "relaxed_in": "r²SCAN", "starting_structure": "a calculated one from the Alexandria database"}, "ground_state": {"method": "r²SCAN", "program": "dft", "energy_above_hull_meV_per_atom": 9, "magnetic_order": "none"}, "notes_on_the_results": {"notes": ["The gradients are for atoms at rest. Vzz is the tensor's principal value of largest size, in 10²¹ V/m², and η its asymmetry. C_Q is the size of eQVzz/h, for ⁹³Nb, which has spin 9/2 and Q = −320 mb (Stone, IAEA, INDC(NDS)-0833, 2021). A site's number counts its element's sites in the structure's order. None is given as a value, since a gradient at Nb didn't settle.", "The gradient at Nb1 didn't settle, since its Vzz of about +0.09 changes by 0.22 on a coarser mesh of k-points.", "The gradient at Nb2 didn't settle, since its Vzz of about 0.00 changes by 0.26 on a coarser mesh of k-points.", "Vzz at other sites: W +0.92, Mo1 −0.15, Mo2 −0.28. Vzz at Mo1 is unsure, since it changes much with the k-points.", "At another element's site that isn't called unsure, a coarser mesh of k-points may change the gradient by up to a quarter, or by 0.04 × 10²¹ V/m² where it is small."]}, "run_times": {"this_property": ["r²SCAN single point with electric field gradients (8 atoms, 2,888 k-points): 9 s on 16 vCPUs (AMD EPYC).", "r²SCAN single point with electric field gradients (8 atoms, 1,452 k-points): 18 s on 4 vCPUs (AMD EPYC).", "Together these used 3.6 vCPU-minutes."]}}